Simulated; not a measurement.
{"formula": "C8H6BrNS", "space_group": "P2_12_12_1", "property": "effective masses", "method": {"name": "r²SCAN+rVV10 without spin–orbit coupling or phonons, as the bare bands' conductivity masses, averaged over each edge's carriers at 300 K", "program": "The DFT code and BoltzTraP2 26.3.1", "known_error": "We have no test on crystals of molecules or on bands as narrow as its electrons', whose masses depend strongly on the functional, and whose real carriers often hop as small polarons."}, "notes": ["A carrier's mass is the harmonic mean over directions.", "The distance to the next band is the least at one k-point, among the states within 0.1 eV of the edge.", "Spin–orbit coupling splits a degenerate valence top, and can make the holes' density-of-states mass lighter.", "Values are capped at 50 mₑ. A heavier mass is only rough, and the interpolation's noise can make it far too light.", "Coordinates of k are in the reciprocal axes of the conventional cell.", "The remaining notes are on the crystal's structure and ground state.", "In a crystal of molecules, the gap in r²SCAN+rVV10 was typically 35 to 45% narrower than by G₀W₀ in our tests."], "structure": {"cell": {"a": 6.102, "b": 7.013, "c": 19.161}, "sites": [["C", "4a", 0.0671, 0.158, 0.0587], ["C", "4a", 0.0685, 0.0796, 0.8507], ["C", "4a", 0.066, 0.3507, 0.2595], ["C", "4a", 0.1027, 0.7853, 0.4116], ["C", "4a", 0.1244, 0.548, 0.6897], ["C", "4a", 0.1197, 0.9807, 0.4154], ["C", "4a", 0.1971, 0.9409, 0.8814], ["C", "4a", 0.2433, 0.6871, 0.7208], ["H", "4a", 0.0155, 0.0999, 0.0083], ["H", "4a", 0.1007, 0.0381, 0.0934], ["H", "4a", 0.1594, 0.7903, 0.879], ["H", "4a", 0.1765, 0.4003, 0.6946], ["H", "4a", 0.2183, 0.2378, 0.0505], ["H", "4a", 0.2014, 0.8373, 0.7163], ["N", "4a", 0.0923, 0.8739, 0.2079], ["S", "4a", 0.1786, 0.3039, 0.8654], ["Br", "4a", 0.0879, 0.6307, 0.0365]], "relaxed_in": "r²SCAN+rVV10", "starting_structure": "a measured one from the Crystallography Open Database"}, "values": {"electron_mass_mₑ": 12, "electron_masses_by_direction_mₑ": {"along a": 8.0, "along c": 11, "along b": 30}, "electron_density_of_states_mass_mₑ": 11, "effective_density_of_conduction_states_at_300_K_per_cm3": 8.9e+20, "conduction_bottom_at": "near k = (0, 0.2, 0)", "distance_to_the_next_conduction_band_eV": 0.0, "hole_mass_mₑ": 2.2, "hole_masses_by_direction_mₑ": {"along a": 0.75, "along b": 26, "along c": "over 50"}, "hole_density_of_states_mass_mₑ": 6.6, "effective_density_of_valence_states_at_300_K_per_cm3": 4.3e+20, "valence_top_at": "zone-boundary point k = (0, 0.5, 0)", "distance_to_the_next_valence_band_eV": 0.0}, "ground_state": {"method": "r²SCAN+rVV10", "program": "dft", "energy_above_hull_meV_per_atom": 338, "magnetic_order": "none"}, "notes_on_the_results": {"notes": ["Holes, whose edge lies at the zone-boundary point k = (0, 0.5, 0): 0.75 mₑ along a, 25.5 along b and 310 along c, with a harmonic mean of 2.18. Their density-of-states mass, with all bands and valleys, is 6.65 mₑ. Two bands meet at the edge, to within 5 meV.", "The remaining notes are on the crystal's structure and ground state.", "Its volume ends 5% smaller than in the measured structure from which it began. The calculation leaves out thermal and zero-point expansion."]}, "run_times": {"this_property": ["r²SCAN+rVV10 single point with band energies, 6 runs (68 atoms, 12 k-points): from 21 s (bands at 2 k-points) to 8.2 min (bands at 320 k-points) on 16 vCPUs (Intel Xeon), summing to 20 min.", "BoltzTraP2, band interpolation and Boltzmann transport (68 atoms, 8 bands, 300 irreducible k-points): 4 s on 4 vCPUs (AMD EPYC).", "Together these used 5.3 vCPU-hours."]}}